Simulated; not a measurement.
{"formula": "Mg5Pd4Al4", "space_group": "I4/m", "property": "electric field gradients and quadrupole couplings", "method": {"name": "r²SCAN", "program": "our DFT code", "known_error": "In our tests on 74 crystals, 83 quadrupole couplings of various elements lay typically 10% from the measured ones, and within 25% four times in five, though small ones can be far off."}, "notes": ["The gradients are for atoms at rest. Vzz is the tensor's principal value of largest size. A coupling is the size of eQVzz/h, for the isotope's tabulated quadrupole moment Q (Stone, IAEA, INDC(NDS)-0833, 2021). A site's number counts its element's sites in the structure's order.", "The gradient at Pd is what is left of large parts that cancel. In our repeats of gradients over 0.3 × 10²¹ V/m² that passed our other checks, our DFT code's and VASP's sizes differed by over a quarter at 3 of 36 sites of Pd and 12 of 55 of Pt."], "caution": "Some of these results are doubtful; see the notes after them.", "structure": {"cell": {"a": 10.678, "c": 3.927}, "sites": [["Mg", "2a", 0, 0, 0], ["Mg", "8h", 0.2978, 0.3625, 0], ["Pd", "8h", 0.0463, 0.2444, 0], ["Al", "8h", 0.1107, 0.5778, 0]], "relaxed_in": "r²SCAN", "starting_structure": "a calculated one from the Alexandria database"}, "values": {"sites": {"Mg1": {"Vzz_1e21_V_per_m2": 2.96, "asymmetry": 0.0, "isotope": "25Mg", "quadrupole_coupling_size_MHz": 14.2, "highest_NQR_line_MHz": 4.27}, "Mg2": {"Vzz_1e21_V_per_m2": 0.88, "asymmetry": 0.37, "isotope": "25Mg", "quadrupole_coupling_size_MHz": 4.26, "highest_NQR_line_MHz": 1.24}, "Pd": {"Vzz_1e21_V_per_m2": 1.49, "asymmetry": 0.27, "isotope": "105Pd", "quadrupole_coupling_size_MHz": 23.8, "highest_NQR_line_MHz": 7.05}, "Al": {"Vzz_1e21_V_per_m2": 2.61, "asymmetry": 0.52, "Vzz_axis": "at right angles to c", "isotope": "27Al", "quadrupole_coupling_size_MHz": 9.26, "highest_NQR_line_MHz": 2.65}}}, "ground_state": {"method": "r²SCAN", "program": "our DFT code", "energy_above_hull_meV_per_atom": 62, "magnetic_order": "none"}, "notes_on_the_results": {"notes": ["By Löwdin's projections, Al's p orbital along the axis of Vzz holds 0.81 electrons, and the two across it 0.88 each on average. These counts move charge from anions to cations, so they compare only between sites with like neighbours, and to about 0.03 electron. In our tests an imbalance of under 0.2 electron followed the gradient poorly.", "At Mg1, Mg2 and Pd, a coarser mesh of k-points may change the gradient by up to a quarter, or by 0.04 × 10²¹ V/m² where it is small."]}, "run_times": {"this_property": ["Our DFT code, r²SCAN single point with electric field gradients, 2 runs (13 atoms): 9 s (648 k-points) and 12 s (1,029 k-points) on 16 vCPUs (AMD EPYC).", "Our DFT code, r²SCAN single point (13 atoms, 384 k-points): 10 s on 16 vCPUs (AMD EPYC).", "Together these used 8.3 vCPU-minutes."]}}